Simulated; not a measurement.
{"formula": "C18H12F4I2N2", "space_group": "P-1", "property": "relaxed structure and formation energy", "method": {"name": "r²SCAN+rVV10", "program": "dft", "known_error": "On molecular and organic crystals with hydrogen in our tests, none with a Hubbard U, it put 14 formation energies 0.1 eV per atom below their measured enthalpies, and made volumes 5% too small, on average. Its competing phases and elements may have used any of our builds. Put on one zero, their energies agreed within 0.13 meV per atom in nine of ten, but about one magnetic run in fifty ended in another state."}, "notes": ["The values with spin–orbit coupling rest on a further run, with no atom moved. All the others leave it out.", "The hull is built from a list of measured and predicted phases of these elements, in the same method. Most of those were relaxed by a learned potential and then loosely by DFT, which in a few left the potential's cell as it was.", "The formation energy leaves out zero-point energy, which matters with so much hydrogen.", "The cohesive energy is relative to free atoms, and not to free molecules.", "An organic compound can lie far above the hull and still keep, since its bonds change only over high barriers.", "The groups are judged by their atoms' distances, and leave out bonds to metals.", "A label such as C1 counts that element's sites, in the structure's order.", "The formation energy is relative to graphite, H₂ molecules, N₂ molecules, solid I₂ and F₂ molecules.", "Our list of phases has no other structure of this formula, so none was compared.", "In a crystal of molecules, the gap in r²SCAN+rVV10 was typically 35 to 45% narrower than by G₀W₀ in our tests."], "structure": {"cell": {"a": 4.995, "b": 9.393, "c": 10.37, "alpha": 64.88, "beta": 84.18, "gamma": 88.76}, "sites": [["C", "2i", 0.0198, 0.2216, 0.3772], ["C", "2i", 0.0063, 0.4626, 0.1875], ["C", "2i", 0.063, 0.0434, 0.8568], ["C", "2i", 0.1386, 0.8812, 0.0959], ["C", "2i", 0.2053, 0.9222, 0.9514], ["C", "2i", 0.2136, 0.4947, 0.7452], ["C", "2i", 0.2006, 0.7459, 0.5479], ["C", "2i", 0.3218, 0.6006, 0.6093], ["C", "2i", 0.4498, 0.444, 0.4701], ["H", "2i", 0.1211, 0.1102, 0.4227], ["H", "2i", 0.0948, 0.5428, 0.0818], ["H", "2i", 0.301, 0.3804, 0.799], ["H", "2i", 0.2763, 0.8324, 0.4423], ["H", "2i", 0.2952, 0.5027, 0.399], ["H", "2i", 0.3569, 0.3389, 0.5583], ["N", "2i", 0.1223, 0.3233, 0.2473], ["I", "2i", 0.4978, 0.8031, 0.874], ["F", "2i", 0.1128, 0.0873, 0.7153], ["F", "2i", 0.2746, 0.7694, 0.1944]], "relaxed_in": "r²SCAN+rVV10", "before_relaxation": {"source": "a measured one from the Crystallography Open Database", "space_group": "P-1", "cell": {"a": 5.038, "b": 9.916, "c": 10.62, "alpha": 64.77, "beta": 82.13, "gamma": 87.88}, "sites": [["C", "2i", 0.0013, 0.2286, 0.3771], ["C", "2i", 0.01, 0.4518, 0.1921], ["C", "2i", 0.0656, 0.0432, 0.8597], ["C", "2i", 0.1313, 0.8856, 0.091], ["C", "2i", 0.2013, 0.9264, 0.9487], ["C", "2i", 0.2061, 0.5017, 0.744], ["C", "2i", 0.2138, 0.7347, 0.5503], ["C", "2i", 0.3228, 0.5963, 0.6105], ["C", "2i", 0.4495, 0.4531, 0.4667], ["H", "2i", 0.0723, 0.1345, 0.4203], ["H", "2i", 0.0875, 0.5179, 0.1031], ["H", "2i", 0.2735, 0.4072, 0.7901], ["H", "2i", 0.2852, 0.803, 0.461], ["H", "2i", 0.3268, 0.5109, 0.4016], ["H", "2i", 0.352, 0.366, 0.5392], ["N", "2i", 0.1138, 0.3183, 0.25], ["I", "2i", 0.4927, 0.8126, 0.8715], ["F", "2i", 0.122, 0.0874, 0.7204], ["F", "2i", 0.2601, 0.7746, 0.1847]]}}, "values": {"formation_energy_eV_per_atom": -0.177, "energy_above_hull_meV_per_atom": 343, "cohesive_energy_eV_per_atom": 4.99, "band_gap_eV": 3.44, "gap_is_direct": false, "least_direct_gap_eV": 3.48, "density_g_per_cm3": 2.22, "volume_Å3_per_atom": 11.53, "magnetic_order": "none", "formation_energy_with_spin_orbit_eV_per_atom": -0.176, "band_gap_with_spin_orbit_eV": 3.39, "least_direct_gap_with_spin_orbit_eV": 3.43, "covalent_groups_of_non_metals_per_formula_unit": {"C12H12N2": 1, "C6F4I2": 1}, "dimensions_of_bonding": 0, "is_polar": false, "nearest_neighbours_Å": {"C–H": 1.08, "C–N": 1.33, "C–F": 1.34, "C–C": 1.38, "C–I": 2.12}, "neighbours": {"C1 and C2": "1 H at 1.09 Å, 1 N at 1.33 to 1.34 Å and 1 C at 1.38 to 1.39 Å (N–C–C 123°)", "C3 and C4": "1 F at 1.34 Å and 2 C at 1.39 Å", "C5": "2 C at 1.39 Å (117° apart) and 1 I at 2.12 Å", "C6 and C7": "1 H at 1.08 Å and 2 C at 1.38 to 1.39 Å (C–C–C 119°)", "C8": "3 C (2 at 1.39 and 1 at 1.50 Å)", "C9": "2 H at 1.09 Å (108° apart) and 2 C at 1.50 and 1.54 Å (C–C–C 110°)", "H1, H2, H3, H4, H5 and H6": "1 C at 1.08 to 1.09 Å", "N": "2 C at 1.33 and 1.34 Å (118° apart)", "I": "1 C at 2.12 Å", "F1 and F2": "1 C at 1.34 Å"}, "lowest_mixture_of_other_formulas": [{"formula": "C", "share_of_atoms": 0.467}, {"formula": "NH4(HF)3F", "space_group": "R3c", "share_of_atoms": 0.316, "formation_energy_eV_per_atom": -1.365, "structure_is_from": "the Materials Project"}, {"formula": "NH4I3", "space_group": "Pnma", "share_of_atoms": 0.105, "formation_energy_eV_per_atom": -0.387, "structure_is_from": "the Materials Project"}, {"formula": "NH4I", "space_group": "P4/nmm", "share_of_atoms": 0.079, "formation_energy_eV_per_atom": -0.499, "structure_is_from": "the Materials Project"}, {"formula": "CH4", "space_group": "I-43m", "share_of_atoms": 0.033, "formation_energy_eV_per_atom": -0.258, "structure_is_from": "the Materials Project"}], "energy_above_that_mixture_meV_per_atom": 343}, "measured": ["Measured at 296 K: a = 5.038 Å, b = 9.916 Å, c = 10.620 Å, α = 64.77°, β = 82.13° and γ = 87.88° (Ranjan et al., Chemical science, 2023; COD 1570198). The relaxed volume is 7.8% smaller. In the measured cell, the relaxed fractional coordinates put every atom but H within 0.13 Å of its measured place, and every H within 0.34 Å. A measured place of H is often rough, above all where it was found with X-rays, which hardly see H and put it too near the atom that it is bonded to.", "Measured: volume 12.51 Å³/atom (296 K, diffraction).", "Measured: volume 12.50 Å³/atom (296 K, diffraction)."], "notes_on_the_results": {"notes": ["DFT reaches this structure both by itself and after a learned potential has taken the relaxation's first steps. No distortion of lower symmetry was looked for, except any that an order of spins or orbitals brings, so the crystal may be unstable against one.", "Its volume ends 8% smaller than in the measured structure from which it began. The calculation leaves out thermal and zero-point expansion.", "The strongest bonds, judged by their lengths, form separate C₁₂H₁₂N₂ and C₆I₂F₄ groups, and the shortest contact between those is H–H at 2.28 Å. That joins two of one kind of part, and not parts of different kinds. Between atoms other than H it is N–I at 2.70 Å.", "No moments survive from a start with parallel spins.", "The band gap is indirect, from the zone-boundary point k = (0.5, 0, 0) to the zone-boundary point k = (0.5, 0.5, 0.5). The least direct gap lies at the zone-boundary point k = (0.5, 0.5, 0.5). Here k is in the reciprocal axes of the conventional cell."]}, "run_times": {"relaxation_and_ground_state": ["The learned potential PET-MAD, first guess at the structure, which DFT may not use (38 atoms): 22 s on 4 vCPUs (Intel Xeon).", "r²SCAN+rVV10 single point, 3 runs (38 atoms): from 6 s (16 k-points) to 13 s (24 k-points, spin-polarised) on 16 vCPUs (AMD EPYC), summing to 26 s.", "r²SCAN+rVV10 relaxation, 5 runs (38 atoms): from 9 s (24 k-points, 2 steps) to 29 s (96 k-points, 2 steps) on 16 vCPUs (AMD EPYC), summing to 1.7 min.", "r²SCAN+rVV10 single point with band energies, 3 runs (38 atoms, 24 k-points): from 12 s (bands at 30 k-points) to 18 s (bands at 100 k-points) on 16 vCPUs (AMD EPYC), summing to 45 s.", "r²SCAN+rVV10+SOC single point with band energies (38 atoms, 16 k-points, bands at 14 k-points): 22 s on 16 vCPUs (AMD EPYC).", "Together these used 53 vCPU-minutes."]}}